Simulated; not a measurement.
{"subject": "Diffusion of one Ir adatom on bare C54-TiSi₂(001)", "series": ["Adatoms on bare C54-TiSi₂(001), in which the adatom changes", "Ir adatoms on bare faces of compounds and semiconductors, in which the substrate changes"], "substrate": "The cell has Ti₃₂Si₆₄ and one adatom, in 12.55 × 12.62 Å at 98°, and is 22.0 Å high. The slab was cut from the bulk crystal, with 4 atomic layers. The lowest 2 are held at the bulk's places. Its lattice constants are r²SCAN+rVV10's. This four-layer slab takes a slight (2×1) distortion, which is calculated and not a measured one. This clean face is only metastable. The clean slab was relaxed in each semilocal method, also from one random shake, which found nothing lower by over 0.02 eV.", "method": {"r²SCAN+rVV10": "Plane-wave PAW in the DFT code, with a cutoff of 570 eV (the middle of a smooth one), 3 × 3 k-points centred on Γ, Gaussian smearing of 0.15 eV extrapolated to zero, and a dipole correction. Spin is collinear, with a free moment. Each site and saddle is converged to 0.03 eV/Å on DFT's own forces, and each saddle's DFT curvature along its path is negative or nearly zero, unless a doubt says otherwise. Forces had an SCF tolerance of 1e-6 eV an atom, which is looser than the default. Each energy had the default, and the program's search for lower electronic states.", "rev-vdW-DF2": "Converged in the same way in the same cell, with a cutoff of 420 eV. r²SCAN+rVV10's points didn't give its barriers, so it had a search of its own, from those paths.", "RPBE": "Converged in the same way in the same cell, with a cutoff of 420 eV. Its points began at r²SCAN+rVV10's, and it had no search of its own for other sites or paths.", "search": "The learned potential PET-MAD-S v1.6.0, corrected to this case's 273 r²SCAN+rVV10 points, proposed the structures. From 14 unlike places it found 16 sites and traced 63 paths between sites. Exchange with the surface's atoms isn't covered. Every energy here is DFT's, but which sites a saddle joins, and the stability of each point in other directions, rest on that corrected potential.", "left_out": "The energies have no zero-point or thermal part, and no spin–orbit coupling. The cell is neutral, and the surface has no defects but those named."}, "known_errors": ["Against 87 measured barriers on flat faces, mostly of metals, r²SCAN+rVV10's median error is 26% (0.08 eV), more often too high than too low, which misses our mark of 20%. Between cases that share an adatom or a substrate and differ by over 0.1 eV, it has the right order in 169 of 186 pairs, with a mean error of 47% of the mean difference. The measurements have errors too, and those of different laboratories sometimes differ severalfold. Only 9 of them aren't on metals (Ge(001), Si(001), TiO2(110), graphene), and there the median error is 31% (0.09 eV), or 26% in PBEsol.", "Against 26 measured adsorption energies of metal atoms, nearly all on metals, r²SCAN+rVV10's median error is 26% (0.53 eV; always guessing the measured median gives 15%), and it binds too strongly in 21. That misses our mark of 10%.", "A harder search from other starts, begun on another potential, was made for 19 random cases of this sort (4 slower ones, on the less symmetric faces above all, had not ended, and may do worse). It changed 1 of 18 barriers by over 0.03 eV (+0.12 eV), and 3 more had a value in only one of the searches. Rearranged structures are only met by chance, and it met one over 0.1 eV below the usual search's lowest in 4 of those cases. In one its lowest site was 0.1 eV (3%) lower.", "Thicker or wider slabs of this sort weren't tried with an adatom."], "meanings": "An adsorption energy is from the clean slab and the free atom, and is negative where the atom binds. A barrier for hopping is the highest saddle on the lowest route that was found from the adatom's lowest site to a copy of it, less that site's energy. A structure counts as rearranged, and not as a site, if an atom of the slab has left its place, or if the adatom lies over 2 Å below where it would touch the slab from above (by covalent radii).", "doubts": ["Some of these results are doubtful; see the notes after them."], "energies_eV": {"adsorption energy": {"r²SCAN+rVV10": -7.614, "rev-vdW-DF2": -7.789, "RPBE": -6.795}, "adsorption energy in the rearranged structure": {"r²SCAN+rVV10": -9.496}}, "not_found": ["The barrier for hopping in the easiest direction isn't given in r²SCAN+rVV10 and RPBE, as r²SCAN+rVV10's lowest route runs below the site from which it starts, by 0.14 eV on the corrected potential, so the atom may be trapped on the way. That route's top lies 0.58 and 0.59 eV above the site.", "The barrier for hopping in the easiest direction isn't given in rev-vdW-DF2, as rev-vdW-DF2's lowest route runs below the site from which it starts, by 0.16 eV on the corrected potential, so the atom may be trapped on the way. That route's top lies 0.51 eV above the site."], "agreement_between_methods": ["The adsorption energy spans 0.994 eV among these 3 methods, or 13% of their mean size.", "They agree on the sign of each energy that more than one of them gives."], "sites_and_saddles_in_r²SCAN+rVV10": {"lowest site": {"nearest_neighbours_A": "2 Si at 2.29, 1 Si at 2.46, 1 Ti at 2.53, 1 Ti at 3.01", "height_over_the_clean_slab's_outermost_atom_A": 1.41, "most_displaced_atom_of_the_slab": "Si, by 1.28 Å, with its neighbours 1 Si at 2.33, 1 Ir at 2.46, 1 Si at 2.51, 1 Si at 2.55, 1 Ti at 2.68, 1 Ti at 2.69, 1 Ti at 2.98 Å", "adatom's_Bader_charge_e": -1.71, "adatom's_Hirshfeld_moment_muB": 0.0, "change_in_the_work_function_eV": 0.12, "atoms_around_the_adatom_A": "Ir 0.00 0.00 0.00; Si -1.55 -0.62 -1.57; Si 0.94 1.67 -1.26; Si -0.43 -2.37 -0.51; Ti 1.74 -1.11 -1.46; Ti -1.82 1.88 -1.48; Si 1.24 0.10 -3.59; Si -1.34 0.57 -3.64; Si 3.50 1.04 -1.52; Si -3.84 -0.08 -1.36; Ti -0.51 -2.10 -3.47; Si 0.00 3.93 -1.44"}, "saddle of the hop, whose barrier isn't given": {"energy_over_the_lowest_site_eV": 0.584, "nearest_neighbours_A": "1 Si at 2.22, 1 Ti at 2.39", "height_over_the_clean_slab's_outermost_atom_A": 1.16, "most_displaced_atom_of_the_slab": "Si, by 0.84 Å", "adatom's_Bader_charge_e": -1.46, "adatom's_Hirshfeld_moment_muB": 0.0, "change_in_the_work_function_eV": 0.22, "adatom's_rough_share_of_the_motion_along_the_path": 0.44, "atoms_around_the_adatom_A": "Ir 0.00 0.00 0.00; Si -1.26 -1.11 -1.45; Ti 1.35 1.50 -1.27; Si 1.93 -1.21 -0.99; Si -1.39 1.86 -0.89; Ti 0.12 -3.25 -1.24; Ti -1.20 0.67 -3.32; Si 1.58 0.11 -3.35; Ti -3.61 -0.11 -1.26; Si -0.26 -1.96 -3.41; Si 0.22 3.87 -1.25; Si -2.83 -2.80 -1.06; Si 3.89 0.71 -1.26"}, "other site 1": {"energy_over_the_lowest_site_eV": 0.005, "nearest_neighbours_A": "1 Si at 2.24, 1 Si at 2.25, 1 Ti at 2.56, 1 Ti at 2.90", "height_over_the_clean_slab's_outermost_atom_A": 1.48, "most_displaced_atom_of_the_slab": "Si, by 0.31 Å", "adatom's_Bader_charge_e": -1.81, "adatom's_Hirshfeld_moment_muB": 0.0, "change_in_the_work_function_eV": 0.01, "atoms_around_the_adatom_A": "Ir 0.00 0.00 0.00; Si -1.68 0.16 -1.48; Si 1.64 -0.63 -1.40; Ti 0.43 2.01 -1.53; Ti -0.49 -2.40 -1.55; Si 0.93 0.81 -3.67; Si -2.38 2.65 -1.52; Si 3.24 1.47 -1.58; Si -0.96 -1.15 -3.66; Si -3.26 -1.83 -1.56; Si 2.35 -3.00 -1.51"}, "other site 2": {"energy_over_the_lowest_site_eV": 0.005, "nearest_neighbours_A": "2 Si at 2.24, 1 Ti at 2.67, 1 Ti at 2.76", "height_over_the_clean_slab's_outermost_atom_A": 1.48, "most_displaced_atom_of_the_slab": "Si, by 0.57 Å", "adatom's_Bader_charge_e": -1.83, "adatom's_Hirshfeld_moment_muB": 0.0, "change_in_the_work_function_eV": 0.0, "atoms_around_the_adatom_A": "Ir 0.00 0.00 0.00; Si -1.67 0.33 -1.46; Si 1.66 -0.46 -1.44; Ti 0.44 2.14 -1.53; Ti -0.46 -2.25 -1.53; Si 0.94 0.94 -3.66; Si -0.95 -1.03 -3.66; Si 3.25 1.61 -1.58; Si -2.38 2.77 -1.52; Si -3.25 -1.71 -1.57; Si 2.37 -2.87 -1.51"}, "other site 3": {"energy_over_the_lowest_site_eV": 0.038, "nearest_neighbours_A": "1 Si at 2.24, 1 Si at 2.25, 1 Ti at 2.56, 1 Ti at 2.85", "height_over_the_clean_slab's_outermost_atom_A": 1.44, "most_displaced_atom_of_the_slab": "Si, by 0.38 Å", "adatom's_Bader_charge_e": -1.79, "adatom's_Hirshfeld_moment_muB": 0.0, "change_in_the_work_function_eV": 0.0, "atoms_around_the_adatom_A": "Ir 0.00 0.00 0.00; Si -1.31 -1.02 -1.51; Si 1.05 1.43 -1.39; Ti 1.54 -1.38 -1.51; Ti -1.79 1.64 -1.49; Si 1.24 -0.13 -3.64; Si 3.54 0.51 -1.46; Si -1.37 0.32 -3.62; Si 0.00 3.72 -1.44; Si -0.03 -3.75 -1.52; Si -3.75 -0.77 -1.50"}, "rearranged structure": {"energy_over_the_lowest_site_eV": -1.881, "nearest_neighbours_A": "1 Si at 2.30, 1 Si at 2.43, 1 Si at 2.44, 1 Si at 2.50, 2 Si at 2.52, 1 Ti at 2.53, 1 Ti at 2.78", "height_over_the_clean_slab's_outermost_atom_A": -0.52, "most_displaced_atom_of_the_slab": "Ti, by 2.09 Å, with its neighbours 1 Si at 2.48, 1 Si at 2.53, 1 Ir at 2.53, 1 Si at 2.59, 1 Si at 2.60, 1 Si at 2.67, 1 Ti at 2.87, 1 Ti at 2.89 Å", "adatom's_Bader_charge_e": -2.14, "adatom's_Hirshfeld_moment_muB": 0.0, "change_in_the_work_function_eV": 0.41, "atoms_around_the_adatom_A": "Ir 0.00 0.00 0.00; Si 0.45 -1.34 -1.81; Si -0.78 1.51 -1.73; Si 0.36 2.38 0.44; Si -1.75 -1.72 0.50; Si 0.67 -2.38 0.50; Si 2.41 -0.51 0.53; Ti -2.10 1.33 0.50; Ti 2.03 0.93 -1.66; Ti -2.53 -0.55 -1.66; Si 2.97 -1.64 -1.62; Si -1.59 -3.13 -1.64; Si 1.09 -0.08 -3.82; Si 1.18 3.58 -1.64; Si -1.54 0.43 -3.82; Si -1.49 3.62 1.39"}}, "in_the_other_searches": {"rev-vdW-DF2": {"lowest site": {"nearest_neighbours_A": "1 Si at 2.25, 1 Si at 2.26, 1 Ti at 2.55, 1 Ti at 2.94", "size_of_the_adatom's_moment_muB": 0.0}, "saddle of the easiest hop": {"nearest_neighbours_A": "1 Si at 2.28, 1 Ti at 2.41, 1 Si at 2.41", "size_of_the_adatom's_moment_muB": 0.0}}}, "clean_surface": {"work_function_eV": {"r²SCAN+rVV10": 3.84, "rev-vdW-DF2": 4.03, "RPBE": 3.66}, "top_layer's_d_band_centre_from_the_Fermi_level_eV": {"r²SCAN+rVV10": {"Ti": 1.0}}}, "free_atom": {"moment_muB": {"r²SCAN+rVV10": 3.0, "rev-vdW-DF2": 3.0, "RPBE": 3.0}}, "notes_on_the_results": {"doubts": ["In r²SCAN+rVV10 another search's lowest site relaxed into a rearranged structure, 1.11 eV under its own. So its barriers are those of a metastable adatom.", "In rev-vdW-DF2 another search's lowest site relaxed into a rearranged structure, 0.89 eV under its own. So its barriers are those of a metastable adatom.", "In RPBE another search's lowest site relaxed into a rearranged structure, 0.75 eV under its own. So its barriers are those of a metastable adatom.", "r²SCAN+rVV10 converged on a lower minimum than the one given, which the search's last paths don't include, so it may have missed a lower site.", "The search met a structure in which the atom has gone beneath the surface, or displaced or reacted with its atoms, and which is 1.88 eV lower in r²SCAN+rVV10 and 1.51 eV lower in rev-vdW-DF2. So any barriers are those of a metastable adatom, and the barrier to that structure, which wasn't calculated, may be lower.", "In r²SCAN+rVV10 and rev-vdW-DF2 a path between sites that is lower than the hop leads down into a rearranged structure, on the corrected potential. It wasn't counted as a hop, so the atom may well sink or react before it hops, and no rates are given.", "At the other site 2 an atom far from the adatom has moved by 0.4 Å, so its energy probably depends on the cell's size."]}, "run_times": ["r²SCAN+rVV10 relaxation of a clean slab (96 atoms): 609 s on 16 vCPUs (AMD EPYC).", "search for sites and paths on the learned potential PET-MAD-S v1.6.0 (97 atoms): 2,745 s on 8 vCPUs (Intel Xeon).", "r²SCAN+rVV10 single points that steer the search in the DFT code, 50 runs (97 atoms): 132 to 2,052 s each on 16 vCPUs (AMD EPYC, AMD EPYC 9755, Intel Xeon, Intel Xeon 6975P-C, Intel Xeon Platinum 8259CL, Intel Xeon Platinum 8488C).", "search for sites and paths on the learned potential PET-MAD-S v1.6.0, corrected to the DFT points so far, 30 runs (97 atoms): 536 to 6,754 s each on 16 vCPUs (AMD EPYC, Intel Xeon).", "r²SCAN+rVV10 points that settle a minimum, and its search for lower states, in the DFT code, 9 runs (97 atoms): 916 to 4,659 s each on 16 vCPUs (AMD EPYC, Intel Xeon, Intel Xeon 6975P-C).", "r²SCAN+rVV10 points that settle a saddle, and its search for lower states, in the DFT code, 24 runs (97 atoms): 641 to 5,779 s each on 16 vCPUs (AMD EPYC, AMD EPYC 9755, Intel Xeon, Intel Xeon 6975P-C, Intel Xeon Platinum 8488C).", "r²SCAN+rVV10 single point of a clean slab, with the search for lower states, in the DFT code (96 atoms): 3,479 s on 16 vCPUs (Intel Xeon).", "r²SCAN+rVV10 states of a free atom in the DFT code (1 atoms): 242 s on 8 vCPUs (AMD EPYC).", "rev-vdW-DF2 relaxation of a clean slab, 2 runs (96 atoms): 63 to 347 s each on 16 vCPUs (AMD EPYC).", "rev-vdW-DF2 single point of a clean slab, with the search for lower states, in the DFT code (96 atoms): 359 s on 16 vCPUs (AMD EPYC).", "rev-vdW-DF2 states of a free atom in the DFT code (1 atoms): 164 s on 8 vCPUs (AMD EPYC).", "rev-vdW-DF2 points that settle a minimum, and its search for lower states, in the DFT code, 7 runs (97 atoms): 428 to 1,232 s each on 16 vCPUs (AMD EPYC, AMD EPYC 9755, Intel Xeon, Intel Xeon 6975P-C).", "rev-vdW-DF2 points that settle a saddle, and its search for lower states, in the DFT code, 7 runs (97 atoms): 597 to 2,361 s each on 16 vCPUs (AMD EPYC 9755, Intel Xeon, Intel Xeon 6975P-C).", "rev-vdW-DF2 single points that steer the search in the DFT code, 14 runs (97 atoms): 64 to 628 s each on 16 vCPUs (AMD EPYC, AMD EPYC 9755, Intel Xeon, Intel Xeon 6975P-C).", "RPBE relaxation of a clean slab, 2 runs (96 atoms): 68 to 355 s each on 16 vCPUs (AMD EPYC).", "RPBE single point of a clean slab, with the search for lower states, in the DFT code (96 atoms): 402 s on 16 vCPUs (AMD EPYC).", "RPBE states of a free atom in the DFT code (1 atoms): 49 s on 8 vCPUs (AMD EPYC).", "RPBE points that settle a minimum, and its search for lower states, in the DFT code, 3 runs (97 atoms): 464 to 1,855 s each on 16 vCPUs (AMD EPYC, Intel Xeon).", "RPBE points that settle a saddle, and its search for lower states, in the DFT code, 2 runs (97 atoms): 777 to 1,876 s each on 16 vCPUs (AMD EPYC, Intel Xeon).", "r²SCAN+rVV10 single points that steer the search in the DFT code, 5 runs (97 atoms): 13 to 30 s each on one H100.", "r²SCAN+rVV10 points that settle a minimum, and its search for lower states, in the DFT code, 3 runs (97 atoms): 56 to 113 s each on one H100.", "r²SCAN+rVV10 points that settle a saddle, and its search for lower states, in the DFT code, 4 runs (97 atoms): 52 to 161 s each on one H100.", "rev-vdW-DF2 single points that steer the search in the DFT code, 13 runs (97 atoms): 15 to 33 s each on one H100.", "rev-vdW-DF2 points that settle a minimum, and its search for lower states, in the DFT code, 4 runs (97 atoms): 42 to 93 s each on one H100.", "rev-vdW-DF2 points that settle a saddle, and its search for lower states, in the DFT code, 7 runs (97 atoms): 44 to 87 s each on one H100.", "RPBE points that settle a minimum, and its search for lower states, in the DFT code (97 atoms): 91 s on one H100."]}